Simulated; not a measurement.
{"material": "MgPSe₃ on SiH", "family": "stacked monolayers of unlike semiconductors", "design": {"first": "SiH", "second": "MgPSe3"}, "what": "The band offsets of one monolayer on another. The barrier for an electron is the second sheet's conduction edge less the first's, and for a hole the first's valence edge less the second's. Where a sheet's two faces are of different elements, the one named last faces the other sheet. A polar sheet's free structure may be given either way up. No sheet's stability was tested. Structures are Cartesian, in Å.", "method": "Each free sheet is relaxed in r²SCAN+rVV10 within its structure type, after a rough relaxation in PBEsol. Its band edges against the vacuum are HSE06's, with r²SCAN's shift by spin–orbit coupling. A slightly strained common cell, relaxed in r²SCAN+rVV10, adds the dipole that joining makes. It stands for a twisted or incommensurate stack, on which the spacing and binding depend. The sheets' mixing of states and screening of each other are left out, as are excitons, and an alloy is one ordered cell. All is in VASP, without spin polarisation.", "check_against_measurements": {"summary": "No barrier for electrons was scored against a measurement in this family. Five between dichalcogenides of Mo, W or Pt were missed by 0.07 eV on average (Baranowski 2017, Li 2021, Catanzaro 2023, Zhao 2024, Zhang 2025). The one that was found for another sheet, from MoS₂ into BN, is converted from two measurements for holes that disagree (Xing 2020, Huberich 2026), and the calculation is 1.3 eV under their mean. The barrier for holes failed its check, mostly through doubtful measurements that it missed by up to 2.8 eV, as from WSe₂ into SnS₂ (Zribi 2019). It was 0.4 to 0.5 eV too small into BN from three dichalcogenides (Ulstrup 2019, Sushko 2020, Magorrian 2022), and 0.4 too large from MoSe₂ into PbI₂ (Xiao 2020). From WS₂ into GaS it is 0.97 eV, against 0.58 for stoichiometric GaS and 0.92 for a sulphur-poor film (Lu 2021). The least change below is a guess from those misses. No binding energy was checked.", "properties": {"barrier for electrons": {"bar": "unchecked", "least_change_taken_as_resolved": "0.6 eV"}}, "failed": {"barrier for holes": "an error in a change of 1.12 eV, against a bar of 0.35 and 1.07 for predicting no change, mostly through three doubtful measurements among nine"}}, "first": {"name": "SiH", "formula": "SiH", "structure_type": "a honeycomb capped on both sides", "edges_against_the_facing_vacuum_eV": {"r2SCAN": {"valence": -5.288, "conduction": -2.831}, "HSE06": {"valence": -5.566, "conduction": -2.642}, "HSE06_with_spin_orbit_shift": {"valence": -5.55, "conduction": -2.643}}, "edges_in_this_cell's_zone": ["Γ", "M"], "gap_eV": 2.907, "least_direct_gap_eV": 3.195, "vacuum_rise_from_far_to_facing_side_eV": -0.0, "before_relaxing": {"symbols": ["H", "Si", "Si", "H"], "cell": [[3.7074, 0.0, 0.0], [-1.8537, 3.210703, 0.0], [0.0, 0.0, 17.428893]], "positions": [[0.0, 0.0, 7.0], [0.0, 0.0, 8.42], [-0.0, 2.140468, 9.008893], [-0.0, 2.140468, 10.428893]]}, "relaxed": {"symbols": ["H", "Si", "Si", "H"], "cell": [[3.856507, 0.0, 0.0], [-1.928253, 3.339833, 0.0], [0.0, 0.0, 17.708693]], "positions": [[0.0, 0.0, 7.0], [0.0, 0.0, 8.491607], [0.0, 2.226555, 9.217086], [0.0, 2.226555, 10.708693]]}}, "second": {"name": "MgPSe3", "formula": "MgPSe3", "structure_type": "a honeycomb of cations around pairs of P, like FePS₃", "edges_against_the_facing_vacuum_eV": {"r2SCAN": {"valence": -6.243, "conduction": -3.747}, "HSE06": {"valence": -6.587, "conduction": -3.539}, "HSE06_with_spin_orbit_shift": {"valence": -6.573, "conduction": -3.535}}, "edges_in_this_cell's_zone": ["K", "K"], "gap_eV": 3.039, "least_direct_gap_eV": 3.039, "vacuum_rise_from_far_to_facing_side_eV": -0.0, "before_relaxing": {"symbols": ["Mg", "Mg", "Se", "Se", "Se", "Se", "Se", "Se", "P", "P"], "cell": [[6.404, 0.0, 0.0], [-3.202, 5.546027, 0.0], [0.0, 0.0, 17.430287]], "positions": [[0.0, 0.0, 8.74005], [3.202, 1.848676, 8.690238], [1.034246, 1.860877, 7.0], [-1.07331, 1.883431, 10.430287], [-2.107556, 3.719905, 7.0], [-1.034246, 5.533825, 10.430287], [1.07331, 5.511272, 7.0], [2.107556, 3.674797, 10.430287], [0.0, 3.697351, 7.608513], [0.0, 3.697351, 9.821775]]}, "relaxed": {"symbols": ["Mg", "Mg", "Se", "Se", "Se", "Se", "Se", "Se", "P", "P"], "cell": [[6.390194, -0.0, 0.0], [-3.195097, 5.53407, 0.0], [0.0, 0.0, 17.432024]], "positions": [[0.0, 0.0, 8.762135], [3.195097, 1.84469, 8.66989], [1.029954, 1.853547, 7.0], [5.315292, 1.879497, 10.432025], [-2.104855, 3.715331, 7.0], [2.165143, -0.008857, 10.432025], [1.074901, 5.499263, 7.0], [2.104855, 3.663429, 10.432025], [0.0, 3.68938, 7.608555], [0.0, 3.68938, 9.82347]]}}, "alignment": "type II, with electrons in MgPSe₃ and holes in SiH, 2.00 eV apart", "barriers_from_first_into_second_eV": {"electron": -0.904, "hole": 1.036}, "stack": {"principal_strains": [[0.0029, 0.0029], [-0.0029, -0.0029]], "spacing_A": 2.821, "rigid_binding_meV_per_A2": 8.14, "rise_of_second_sheet_by_the_dipole_eV": -0.012, "before_relaxing": {"symbols": ["H", "Si", "Si", "H", "H", "Si", "Si", "H", "H", "Si", "Si", "H", "H", "Si", "Si", "H", "H", "Si", "Si", "H", "H", "Si", "Si", "H", "H", "Si", "Si", "H", "H", "Si", "Si", "H", "H", "Si", "Si", "H", "H", "Si", "Si", "H", "H", "Si", "Si", "H", "H", "Si", "Si", "H", "H", "Si", "Si", "H", "H", "Si", "Si", "H", "H", "Si", "Si", "H", "H", "Si", "Si", "H", "H", "Si", "Si", "H", "H", "Si", "Si", "H", "H", "Si", "Si", "H", "Mg", "Mg", "Se", "Se", "Se", "Se", "Se", "Se", "P", "P", "Mg", "Mg", "Se", "Se", "Se", "Se", "Se", "Se", "P", "P", "Mg", "Mg", "Se", "Se", "Se", "Se", "Se", "Se", "P", "P", "Mg", "Mg", "Se", "Se", "Se", "Se", "Se", "Se", "P", "P", "Mg", "Mg", "Se", "Se", "Se", "Se", "Se", "Se", "P", "P", "Mg", "Mg", "Se", "Se", "Se", "Se", "Se", "Se", "P", "P", "Mg", "Mg", "Se", "Se", "Se", "Se", "Se", "Se", "P", "P"], "cell": [[16.858563, 0.0, 0.0], [8.42928, 14.599944, 0.0], [0.0, 0.0, 23.858718]], "positions": [[17.302209, 3.842091, 7.0], [17.302209, 3.842091, 8.491607], [15.083977, 4.09823, 9.217086], [15.083977, 4.09823, 10.708693], [13.753038, 2.305254, 7.0], [13.753038, 2.305254, 8.491607], [11.534806, 2.561393, 9.217086], [11.534806, 2.561393, 10.708693], [10.203867, 0.768418, 7.0], [10.203867, 0.768418, 8.491607], [7.985635, 1.024557, 9.217086], [7.985635, 1.024557, 10.708693], [21.295026, 9.221018, 7.0], [21.295026, 9.221018, 8.491607], [19.076794, 9.477157, 9.217086], [19.076794, 9.477157, 10.708693], [17.745855, 7.684181, 7.0], [17.745855, 7.684181, 8.491607], [15.527623, 7.94032, 9.217086], [15.527623, 7.94032, 10.708693], [14.196684, 6.147345, 7.0], [14.196684, 6.147345, 8.491607], [11.978452, 6.403484, 9.217086], [11.978452, 6.403484, 10.708693], [10.647513, 4.610509, 7.0], [10.647513, 4.610509, 8.491607], [8.429281, 4.866648, 9.217086], [8.429281, 4.866648, 10.708693], [7.098342, 3.073673, 7.0], [7.098342, 3.073673, 8.491607], [4.88011, 3.329812, 9.217086], [4.88011, 3.329812, 10.708693], [3.549171, 1.536836, 7.0], [3.549171, 1.536836, 8.491607], [1.330939, 1.792975, 9.217086], [1.330939, 1.792975, 10.708693], [0.0, 0.0, 7.0], [0.0, 0.0, 8.491607], [14.640331, 0.256139, 9.217086], [14.640331, 0.256139, 10.708693], [21.738672, 13.063108, 7.0], [21.738672, 13.063108, 8.491607], [19.52044, 13.319247, 9.217086], [19.52044, 13.319247, 10.708693], [18.189501, 11.526272, 7.0], [18.189501, 11.526272, 8.491607], [15.971269, 11.782411, 9.217086], [15.971269, 11.782411, 10.708693], [14.64033, 9.989436, 7.0], [14.64033, 9.989436, 8.491607], [12.422098, 10.245575, 9.217086], [12.422098, 10.245575, 10.708693], [11.091159, 8.452599, 7.0], [11.091159, 8.452599, 8.491607], [8.872927, 8.708738, 9.217086], [8.872927, 8.708738, 10.708693], [7.541988, 6.915763, 7.0], [7.541988, 6.915763, 8.491607], [5.323756, 7.171902, 9.217086], [5.323756, 7.171902, 10.708693], [3.992817, 5.378927, 7.0], [3.992817, 5.378927, 8.491607], [18.633148, 5.635066, 9.217086], [18.633148, 5.635066, 10.708693], [15.083976, 13.831526, 7.0], [15.083976, 13.831526, 8.491607], [12.865744, 14.087665, 9.217086], [12.865744, 14.087665, 10.708693], [11.534805, 12.29469, 7.0], [11.534805, 12.29469, 8.491607], [9.316573, 12.550829, 9.217086], [9.316573, 12.550829, 10.708693], [7.985634, 10.757854, 7.0], [7.985634, 10.757854, 8.491607], [22.625965, 11.013993, 9.217086], [22.625965, 11.013993, 10.708693], [20.781111, 10.598532, 15.096583], [18.372745, 13.379474, 15.188828], [18.772077, 11.25775, 16.858718], [9.509848, 0.849012, 13.426693], [17.539795, 7.837384, 16.858718], [20.381779, 12.720255, 13.426693], [15.193813, 10.614754, 16.858718], [16.797329, 11.969208, 13.426693], [17.168562, 9.903296, 16.250163], [17.168562, 9.903296, 14.035248], [15.964379, 6.427119, 15.096583], [13.556013, 9.208061, 15.188828], [13.955345, 7.086338, 16.858718], [13.122396, 11.277544, 13.426693], [12.723064, 3.665972, 16.858718], [15.565047, 8.548842, 13.426693], [10.377081, 6.443341, 16.858718], [11.980597, 7.797796, 13.426693], [12.35183, 5.731884, 16.250163], [12.35183, 5.731884, 14.035248], [11.147647, 2.255706, 15.096583], [8.739281, 5.036648, 15.188828], [9.138613, 2.914925, 16.858718], [8.305664, 7.106131, 13.426693], [16.335612, 14.094503, 16.858718], [10.748315, 4.37743, 13.426693], [5.560349, 2.271929, 16.858718], [7.163865, 3.626383, 13.426693], [7.535098, 1.560471, 16.250163], [7.535098, 1.560471, 14.035248], [14.760196, 12.684238, 15.096583], [3.922549, 0.865235, 15.188828], [12.751162, 13.343457, 16.858718], [3.488932, 2.934719, 13.426693], [11.51888, 9.923091, 16.858718], [5.931583, 0.206017, 13.426693], [9.172897, 12.70046, 16.858718], [10.776413, 14.054915, 13.426693], [11.147647, 11.989003, 16.250163], [11.147647, 11.989003, 14.035248], [9.943464, 8.512825, 15.096583], [7.535097, 11.293767, 15.188828], [7.93443, 9.172044, 16.858718], [23.960044, 13.36325, 13.426693], [6.702148, 5.751678, 16.858718], [9.544132, 10.634549, 13.426693], [21.214728, 8.529048, 16.858718], [5.959681, 9.883502, 13.426693], [6.330915, 7.81759, 16.250163], [6.330915, 7.81759, 14.035248], [5.126732, 4.341413, 15.096583], [19.576928, 7.122355, 15.188828], [3.117698, 5.000631, 16.858718], [19.143312, 9.191838, 13.426693], [1.885416, 1.580265, 16.858718], [4.7274, 6.463136, 13.426693], [16.397996, 4.357635, 16.858718], [18.001512, 5.712089, 13.426693], [18.372746, 3.646177, 16.250163], [18.372746, 3.646177, 14.035248], [0.31, 0.17, 15.096583], [14.760197, 2.950942, 15.188828], [15.159529, 0.829219, 16.858718], [14.32658, 5.020425, 13.426693], [22.356527, 12.008797, 16.858718], [16.769231, 2.291723, 13.426693], [11.581264, 0.186222, 16.858718], [13.18478, 1.540676, 13.426693], [21.985294, 14.074709, 16.250163], [21.985294, 14.074709, 14.035248]]}, "relaxed": {"symbols": ["H", "Si", "Si", "H", "H", "Si", "Si", "H", "H", "Si", "Si", "H", "H", "Si", "Si", "H", "H", "Si", "Si", "H", "H", "Si", "Si", "H", "H", "Si", "Si", "H", "H", "Si", "Si", "H", "H", "Si", "Si", "H", "H", "Si", "Si", "H", "H", "Si", "Si", "H", "H", "Si", "Si", "H", "H", "Si", "Si", "H", "H", "Si", "Si", "H", "H", "Si", "Si", "H", "H", "Si", "Si", "H", "H", "Si", "Si", "H", "H", "Si", "Si", "H", "H", "Si", "Si", "H", "Mg", "Mg", "Se", "Se", "Se", "Se", "Se", "Se", "P", "P", "Mg", "Mg", "Se", "Se", "Se", "Se", "Se", "Se", "P", "P", "Mg", "Mg", "Se", "Se", "Se", "Se", "Se", "Se", "P", "P", "Mg", "Mg", "Se", "Se", "Se", "Se", "Se", "Se", "P", "P", "Mg", "Mg", "Se", "Se", "Se", "Se", "Se", "Se", "P", "P", "Mg", "Mg", "Se", "Se", "Se", "Se", "Se", "Se", "P", "P", "Mg", "Mg", "Se", "Se", "Se", "Se", "Se", "Se", "P", "P"], "cell": [[16.858563, 0.0, 0.0], [8.42928, 14.599944, 0.0], [0.0, 0.0, 23.975552]], "positions": [[17.302818, 3.839143, 7.00289], [17.303806, 3.840686, 8.494918], [15.086385, 4.096819, 9.216399], [15.088958, 4.092625, 10.708539], [13.751444, 2.304623, 7.005823], [13.752659, 2.305371, 8.498244], [11.53406, 2.559699, 9.222301], [11.533192, 2.560013, 10.715486], [10.201707, 0.771212, 7.00523], [10.202135, 0.768694, 8.497547], [7.982914, 1.025234, 9.219201], [7.980913, 1.025247, 10.712022], [21.297962, 9.222851, 7.001425], [21.296739, 9.222515, 8.493151], [19.07629, 9.478176, 9.204719], [19.075294, 9.481355, 10.695093], [17.74552, 7.682888, 7.0], [17.74579, 7.683213, 8.491563], [15.526968, 7.936693, 9.208257], [15.527223, 7.931499, 10.69904], [14.194189, 6.143075, 7.002472], [14.195798, 6.143841, 8.494463], [11.978852, 6.399604, 9.217649], [11.979153, 6.396578, 10.710316], [10.646984, 4.608766, 7.006442], [10.646741, 4.608313, 8.499029], [8.429736, 4.86728, 9.220847], [8.43135, 4.868391, 10.714038], [7.099136, 3.074251, 7.006535], [7.098025, 3.07506, 8.499013], [4.880653, 3.330935, 9.219782], [4.884942, 3.331296, 10.712408], [3.550756, 1.53622, 7.005979], [3.550373, 1.536147, 8.498619], [1.333114, 1.792891, 9.219652], [1.336611, 1.79203, 10.712477], [25.287613, 14.599843, 7.009483], [8.429223, 14.59989, 8.502191], [14.639002, 0.25644, 9.220054], [14.638916, 0.257992, 10.712997], [21.738022, 13.065479, 7.004102], [21.736874, 13.064781, 8.496301], [19.517719, 13.320443, 9.214439], [19.513169, 13.324022, 10.706152], [18.187404, 11.529149, 7.00129], [18.187664, 11.527306, 8.493159], [15.967731, 11.781747, 9.21076], [15.962129, 11.780059, 10.702405], [14.637396, 9.988275, 7.00261], [14.638582, 9.987962, 8.494625], [12.420038, 10.243424, 9.217207], [12.417497, 10.238973, 10.709304], [11.090227, 8.449561, 7.005756], [11.091269, 8.450964, 8.498104], [8.873919, 8.710113, 9.221092], [8.873294, 8.710959, 10.714095], [7.545149, 6.915855, 7.005265], [7.544582, 6.916536, 8.497593], [5.32665, 7.175056, 9.212333], [5.329215, 7.17903, 10.703907], [3.997203, 5.377946, 7.002935], [3.994805, 5.379821, 8.494999], [18.635848, 5.634234, 9.208351], [18.641301, 5.633767, 10.699292], [15.082167, 13.834458, 7.004533], [15.082277, 13.83267, 8.496691], [12.865634, 14.086501, 9.221141], [12.863554, 14.085443, 10.714138], [11.533578, 12.294562, 7.006539], [11.534011, 12.294115, 8.499107], [9.316248, 12.550717, 9.222501], [9.315718, 12.551084, 10.715631], [7.985982, 10.75836, 7.0063], [7.984993, 10.758593, 8.498793], [22.624101, 11.016789, 9.216024], [22.623528, 11.022122, 10.708145], [20.78431, 10.599515, 15.21419], [18.387361, 13.373737, 15.28821], [18.775841, 11.262364, 16.975552], [9.5236, 0.851297, 13.530428], [17.538808, 7.835428, 16.975394], [20.388038, 12.708176, 13.531444], [15.185491, 10.610581, 16.972854], [16.803169, 11.976503, 13.541842], [17.168166, 9.905691, 16.365742], [17.171589, 9.906952, 14.15148], [15.967523, 6.412698, 15.219687], [13.557918, 9.211951, 15.268437], [13.955247, 7.093616, 16.964943], [13.133533, 11.29142, 13.531127], [12.733117, 3.664485, 16.963345], [15.567723, 8.547532, 13.542905], [10.372328, 6.440074, 16.968753], [11.977321, 7.807543, 13.52555], [12.352308, 5.733369, 16.355912], [12.347126, 5.734718, 14.13845], [11.145587, 2.268764, 15.217483], [8.722057, 5.034284, 15.295127], [9.136622, 2.92049, 16.968579], [8.30839, 7.100464, 13.529246], [16.342792, 14.091094, 16.967195], [10.742144, 4.378083, 13.521692], [5.555571, 2.269726, 16.960912], [7.159325, 3.626179, 13.520311], [7.535615, 1.557839, 16.352612], [7.537861, 1.557377, 14.134019], [14.756496, 12.682136, 15.228452], [3.918088, 0.868004, 15.267183], [12.747118, 13.354252, 16.967323], [3.486664, 2.939626, 13.519516], [11.528579, 9.923288, 16.968354], [5.934253, 0.197859, 13.520111], [9.166318, 12.6966, 16.966558], [10.764502, 14.061227, 13.523131], [11.147573, 11.991375, 16.353545], [11.146919, 11.993009, 14.135048], [9.965843, 8.512607, 15.218926], [7.536958, 11.280581, 15.29155], [7.940557, 9.174255, 16.965913], [23.966312, 13.357028, 13.523307], [6.702474, 5.749077, 16.974566], [9.547871, 10.624936, 13.524174], [21.214368, 8.531354, 16.972655], [5.955943, 9.878874, 13.52463], [6.332481, 7.818131, 16.356906], [6.330082, 7.812159, 14.14033], [5.128141, 4.34981, 15.211682], [19.573171, 7.13, 15.30139], [3.120073, 5.003992, 16.969969], [19.151231, 9.187687, 13.551928], [1.888155, 1.574613, 16.964857], [4.71627, 6.453144, 13.5437], [16.393145, 4.352246, 16.974122], [17.989756, 5.72008, 13.548449], [18.373786, 3.644905, 16.360139], [18.368572, 3.646759, 14.14327], [0.288685, 0.164387, 15.217633], [14.770689, 2.956933, 15.262976], [15.157595, 0.839281, 16.96651], [14.327946, 5.030943, 13.523838], [22.361761, 12.004998, 16.967846], [16.762629, 2.289283, 13.526577], [11.578894, 0.185153, 16.965657], [13.179763, 1.543491, 13.523221], [21.986708, 14.074268, 16.355331], [21.989152, 14.074053, 14.136846]]}}, "run_times": ["r²SCAN+rVV10 relaxation of a free sheet in VASP, on 8×8 k-points (4 atoms): 206 s on 16 vCPUs (AMD EPYC).", "r²SCAN and HSE06 bands of a free sheet in VASP, on 12×12 k-points (4 atoms): 108 s on 16 vCPUs (Intel Xeon).", "r²SCAN bands of a free sheet with spin–orbit coupling in VASP, on 24×24 k-points (4 atoms): 93 s on 16 vCPUs (AMD EPYC).", "r²SCAN+rVV10 relaxation of a free sheet in VASP, on 5×5 k-points (10 atoms): 981 s on 16 vCPUs (AMD EPYC).", "r²SCAN and HSE06 bands of a free sheet in VASP, on 6×6 k-points (10 atoms): 376 s on 60 vCPUs (AMD EPYC).", "r²SCAN bands of a free sheet with spin–orbit coupling in VASP, on 6×6 k-points (10 atoms): 113 s on 60 vCPUs (AMD EPYC).", "r²SCAN+rVV10 search for the stack's spacing in VASP, on 2×2 k-points (146 atoms): 7,465 s on 60 vCPUs (AMD EPYC).", "r²SCAN+rVV10 relaxation of the stack in VASP, on 2×2 k-points, 3 runs (146 atoms): 2,144 to 4,281 s each on 60 vCPUs (AMD EPYC, Intel Xeon).", "r²SCAN+rVV10 energy and dipole of the stack in VASP, on 2×2 k-points (146 atoms): 3,379 s on 60 vCPUs (Intel Xeon).", "r²SCAN+rVV10 energy and dipole of the stack's lower sheet in VASP, on 2×2 k-points (76 atoms): 537 s on 60 vCPUs (Intel Xeon).", "r²SCAN+rVV10 energy and dipole of the stack's upper sheet in VASP, on 2×2 k-points (70 atoms): 1,645 s on 60 vCPUs (AMD EPYC)."]}